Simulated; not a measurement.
{"formula": "La4CoGa12", "space_group": "Im-3m", "property": "electric field gradients and quadrupole couplings", "method": {"name": "r²SCAN", "program": "dft", "known_error": "In our tests on 74 crystals, none a known magnet or with a U, 83 quadrupole couplings lay typically 10% from the measured ones, but small ones can be far off, and in four salts with nearly degenerate d orbitals Fe's Mössbauer splittings were mostly 1.6 to 3 times too large."}, "notes": ["The gradients are for atoms at rest. Vzz is the tensor's principal value of largest size. A coupling is the size of eQVzz/h, for the isotope's tabulated quadrupole moment Q (Stone, IAEA, INDC(NDS)-0833, 2021). A site's number counts its element's sites in the structure's order.", "The gradients are those of the magnetic state, whose order, uneven filling of the orbitals or slight distortion can give a site a gradient or an asymmetry that the structure's symmetry forbids. Where it makes a site's atoms differ, the largest is given. An NQR line leaves out the hyperfine field of that order, which would split it.", "The remaining notes are on the crystal's structure and ground state.", "r²SCAN puts the magnetic metals Cr, Fe and Co too low in energy beside many of their compounds, so one that has been made can seem unstable, most of all where that element is among its competing phases."], "caution": "Some of these results are doubtful; see the notes after them.", "values": {"sites": {"La": {"Vzz_1e21_V_per_m2": 5.56, "asymmetry": 0.02, "isotope": "139La", "quadrupole_coupling_size_MHz": 27.7, "highest_NQR_line_MHz": 5.93}, "Co": {"Vzz_1e21_V_per_m2": null}, "Ga1": {"Vzz_1e21_V_per_m2": 6.76, "asymmetry": 0.03, "Vzz_axis": "along ⟨100⟩", "isotope": "69Ga", "quadrupole_coupling_size_MHz": 27.9, "highest_NQR_line_MHz": 14.0}, "Ga2": {"Vzz_1e21_V_per_m2": -1.32, "asymmetry": 0.13, "Vzz_axis": "along ⟨100⟩ (towards a neighbouring Co)", "isotope": "69Ga", "quadrupole_coupling_size_MHz": 5.47, "highest_NQR_line_MHz": 2.75}}}, "structure": {"cell": {"a": 8.853}, "sites": [["La", "8c", 0.25, 0.25, 0.25], ["Co", "2a", 0, 0, 0], ["Ga", "12d", 0.25, 0, 0.5], ["Ga", "12e", 0.2848, 0, 0]], "relaxed_in": "r²SCAN", "starting_structure": "a guess, made by putting other elements into a known structure and scaling its cell"}, "ground_state": {"method": "r²SCAN", "program": "dft", "energy_above_hull_meV_per_atom": 130, "magnetic_order": "antiferromagnetic", "kind_of_order_is_decided_in_this_method": false}, "notes_on_the_results": {"notes": ["In 10²¹ V/m², Vzz comes out as +0.74 (asymmetry 0.63) at Co. That isn't given as a value, since it changes much with the k-points.", "At Ga2, a coarser mesh of k-points changes the gradient by 10%.", "By Löwdin's projections, Ga1's p orbital along the axis of Vzz holds 0.55 electrons, and the two across it 0.69 each on average; Ga2's p orbital along the axis of Vzz holds 0.69 electrons, and the two across it 0.66 each on average. These counts move charge from anions to cations, so they compare only between sites with like neighbours, and to about 0.03 electron. In our tests an imbalance of under 0.2 electron followed the gradient poorly.", "At La, a coarser mesh of k-points may change the gradient by up to a quarter, or by 0.04 × 10²¹ V/m² where it is small.", "The remaining notes are on the crystal's structure and ground state.", "The magnetic order is undecided, since the lowest states are too close to rank with confidence. Only some starts reach its moments, and DFT often gives such a metal moments that the real one lacks, so this one's may not be real."]}, "run_times": {"this_property": ["r²SCAN single point with electric field gradients, 2 runs (34 atoms, spin-polarised): 3.3 min (144 k-points) and 3.8 min (96 k-points) on 16 vCPUs.", "r²SCAN single point (34 atoms, 500 k-points, spin-polarised): 11 min on 16 vCPUs (AMD EPYC).", "Together these used 4.8 vCPU-hours."]}}